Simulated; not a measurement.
{"formula": "ZnMn3O10", "space_group": "P-1", "property": "altermagnetism and spin splitting", "method": {"name": "r²SCAN+U+rVV10 (U = 1.7 eV on Mn)", "program": "dft", "known_error": "Its classing of a given order agreed with a second analysis for all 137 antiferromagnets in our tests, so it is as sure as the calculated order and structure."}, "notes": ["These values belong to the calculated collinear order, which may well not be the real one, and another order would have others.", "The remaining notes are on the crystal's structure and ground state.", "In our tests on oxides, the gap in r²SCAN with a U missed measured ones by 0.5 eV on average, and was about as often too wide as too narrow.", "r²SCAN+U+rVV10 can choose the wrong magnetic order, or give one to a crystal that really has none."], "caution": "The crystal's structure or ground state is in some doubt; see the notes after the results.", "values": {"is_altermagnet": false, "largest_spin_moment_within_a_sphere_μB": 2.65}, "structure": {"cell": {"a": 7.568, "b": 7.563, "c": 7.85, "alpha": 114.08, "beta": 82.39, "gamma": 119.93}, "sites": [["Zn", "2i", 0.0219, 0.1039, 0.2175], ["Mn", "2i", 0.1427, 0.7146, -0.0006], ["Mn", "2i", 0.2856, 0.4288, 0.0017], ["Mn", "2i", 0.4281, 0.1431, 0.0006], ["O", "2i", 0.0392, 0.1934, 0.8564], ["O", "2i", 0.0595, 0.468, 0.4966], ["O", "2i", 0.1089, 0.5386, 0.1354], ["O", "2i", 0.2024, 0.0065, 0.5092], ["O", "2i", 0.1953, 0.8788, 0.854], ["O", "2i", 0.2204, 0.1659, 0.4924], ["O", "2i", 0.32, 0.6035, 0.8679], ["O", "2i", 0.2772, 0.279, 0.1476], ["O", "2i", 0.3911, 0.9673, 0.1344], ["O", "2i", 0.46, 0.3144, 0.8658]], "relaxed_in": "r²SCAN+U+rVV10 (U = 1.7 eV on Mn)", "starting_structure": "a calculated one from the Alexandria database"}, "ground_state": {"method": "r²SCAN+U+rVV10", "program": "dft", "energy_above_hull_meV_per_atom": 75, "magnetic_order": "antiferromagnetic", "kind_of_order_is_decided_in_this_method": false}, "notes_on_the_results": {"notes": ["In the calculated order, spins are parallel out to 5.72 Å, and opposed in all of the Mn2–Mn3 pairs at 7.30 Å and in all of the Mn1–Mn1 pairs at 7.31 Å. An element's sites are numbered as they come in the structure. The real crystal's pattern can be another.", "It isn't an altermagnet, since a translation takes one spin's atoms to the other's, which makes the two spins' bands the same at every k-point. None of the orders that were searched is one.", "The remaining notes are on the crystal's structure and ground state.", "The crystal's relaxation moved far from the starting structure.", "The crystal holds O₂ or O₃ units that are hardly reduced. They gain from oxygen's fitted energy without having reacted, so it looks more stable than it is.", "The magnetic order is undecided, since the lowest states are too close to rank with confidence.", "In its magnetic order, a distortion shifts atoms by up to 0.02 Å, which is averaged out in the structure that is given."]}}